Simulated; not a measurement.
{"material": "amorphous Si₉₃La₇ oxide", "family": "silicate glasses and oxynitrides", "design": {"base": "Si", "second": "La", "second_percent": 7, "third": null, "third_percent": 0, "fourth": null, "fourth_percent": 0, "nitrogen": 0}, "nominal_atomic_percent": {"La": 2.36, "O": 66.27, "Si": 31.37}, "method": "One cell of this glass, which learned potentials quenched from the melt and DFT then relaxed. One cell's values scatter about the glass's. Springs kept the hot anions from pairing. So fast a quench leaves more disorder than a real glass has, and the composition may really crystallise or unmix. VASP then calculated the cells in r²SCAN+rVV10 at one k-point, without spin. A cell counts as relaxed if no force is over 0.15 eV/Å. A learned potential proposes how the ions follow a strain or a field, and directions in which it slides are pinned. That can leave one cell's modulus a fifth too high. The moduli are Voigt's averages, an upper bound. Neighbours are counted within 1.32 times the cation's usual distance to its three nearest anions, and their means are over the cations. The mean bond length averages each kind of bond's median. The formation energy is from the elements' crystals and molecules, whose runs had their own cutoff and k-meshes, with no correction. The electrons' responses are plain r²SCAN's. The spectrum is of independent electrons on a finer mesh, with the empty bands raised by HSE06's shift. Tauc's line is fitted where α is 30,000 to 200,000 per cm, and no gap is given where it ends well below the cells' lowest transitions. The index is at 633 nm, from ε∞ in a finite field, with that spectrum's dispersion.", "check_against_measurements": {"summary": "Against measurements on dense films and bulk glasses of oxides and oxynitrides, this method's mean error, and its root-mean-square error in a change, were: density 1% low and 5% (45 cases); Young's modulus 18% low and 21% (29 cases); index 1% high and 3% (34 cases); dielectric constant κ 3% low and 37% (76 cases); Tauc gap 13% low and 23% (31 cases, and 1 with no value). Over amorphous materials of all sorts, they were 1% high and 2% for 50 bond lengths, and 1% high and 13% for 53 coordination numbers. No formation energy or thermal conductivity was compared.", "properties": {"density": {"bar": "met", "least_change_taken_as_resolved": "12%"}, "Young's modulus": {"bar": "missed, with an error in a change of 21% (23% among films), against a bar of 11% and 64% for predicting no change", "least_change_taken_as_resolved": "26%"}, "refractive index": {"bar": "missed, with an error in a change of 4.1% among films, against a bar of 3.5% and 19% for predicting no change", "least_change_taken_as_resolved": "7%"}, "dielectric constant κ": {"bar": "missed, with an error in a change of 37% (45% among films), against a bar of 15% and 90% for predicting no change", "least_change_taken_as_resolved": "45%"}, "Tauc gap": {"bar": "missed, with an error in a change of 23%, against a bar of 9% and 39% for predicting no change", "least_change_taken_as_resolved": "26%"}, "mean bond length": {"bar": "missed, with an error in a change of 2.7% among films, against a bar of 2% and 22% for predicting no change", "least_change_taken_as_resolved": "4%"}, "mean coordination number": {"bar": "missed, with an error in a change of 13% (15% among films), against a bar of 10% and 69% for predicting no change", "least_change_taken_as_resolved": "17%"}}}, "atoms_in_the_cell": {"La": 2, "O": 67, "Si": 32}, "density_g_per_cm3": 2.517, "youngs_modulus_gpa": 69.982, "mean_coordination": 4.088, "mean_bond_length_angstrom": 1.679, "formation_energy_ev_per_atom": -3.014, "bulk_modulus_gpa": 41.081, "shear_modulus_gpa": 28.773, "failures": [], "structure_from_the_learned_potential": {"cubic_cell_side_angstrom": 11.4, "positions_angstrom": {"La": [[7.308, 5.113, 5.801], [1.343, 8.391, 11.266]], "O": [[0.039, 6.54, 8.691], [11.018, 6.928, 11.249], [6.61, 8.387, 1.876], [8.875, 2.828, 8.29], [6.242, 0.736, 5.049], [5.012, 0.099, 9.519], [4.555, 3.434, 1.866], [4.699, 6.097, 5.977], [4.082, 8.048, 7.446], [6.428, 3.106, 3.813], [8.23, 1.331, 3.264], [6.859, 5.645, 9.751], [9.451, 0.688, 1.032], [10.764, 4.599, 4.997], [8.441, 8.859, 3.773], [10.656, 0.377, 3.43], [2.443, 1.025, 9.289], [8.82, 5.195, 7.293], [2.101, 7.487, 1.786], [7.182, 0.844, 11.01], [1.679, 1.387, 4.016], [10.399, 2.72, 2.384], [2.371, 7.002, 9.843], [8.963, 7.221, 9.725], [9.299, 0.515, 7.195], [8.19, 2.434, 5.672], [3.496, 7.452, 4.032], [6.983, 9.971, 6.469], [6.226, 7.357, 4.286], [5.059, 5.25, 3.603], [5.86, 3.58, 6.496], [10.858, 5.264, 2.448], [1.521, 4.443, 9.526], [1.458, 9.125, 3.746], [11.117, 3.834, 7.46], [10.768, 8.806, 5.306], [1.101, 10.711, 10.883], [2.648, 2.974, 11.399], [6.839, 1.365, 7.643], [0.346, 3.963, 0.444], [8.477, 7.851, 6.15], [9.658, 6.671, 4.213], [1.484, 3.678, 2.874], [4.682, 5.642, 8.522], [0.427, 1.972, 10.235], [8.157, 9.923, 0.368], [4.425, 10.168, 5.821], [6.599, 8.062, 10.739], [7.015, 7.924, 8.203], [1.673, 3.56, 5.556], [5.731, 3.25, 9.034], [9.189, 9.565, 8.02], [4.798, 4.428, 10.981], [3.197, 10.442, 8.018], [4.273, 1.563, 7.51], [5.57, 10.351, 0.373], [6.087, 9.929, 3.904], [3.774, 2.984, 4.235], [9.316, 11.394, 9.88], [0.985, 6.604, 4.129], [0.063, 11.244, 8.545], [2.35, 5.958, 7.445], [4.82, 1.631, 0.173], [1.977, 8.944, 6.255], [10.996, 2.034, 5.495], [9.925, 4.787, 9.714], [0.619, 11.003, 5.523]], "Si": [[5.512, 4.755, 9.576], [8.328, 1.781, 7.211], [7.371, 7.18, 9.624], [2.009, 7.633, 3.335], [10.999, 5.8, 3.945], [7.915, 8.894, 7.27], [5.927, 10.569, 5.378], [9.707, 4.217, 8.22], [2.174, 2.922, 4.142], [8.549, 0.022, 11.278], [4.764, 6.594, 4.43], [0.266, 0.857, 4.606], [0.857, 9.453, 5.21], [6.868, 8.622, 3.432], [10.343, 6.375, 9.933], [5.627, 0.391, 10.975], [9.869, 11.008, 8.418], [0.098, 3.857, 2.001], [7.256, 1.84, 4.441], [1.242, 3.323, 10.661], [5.627, 2.465, 7.616], [9.675, 1.284, 2.503], [3.889, 6.442, 7.387], [3.42, 9.387, 6.852], [3.742, 0.45, 8.576], [0.983, 0.47, 9.808], [4.201, 3.115, 0.338], [0.101, 3.518, 5.943], [1.576, 5.976, 8.916], [6.715, 9.189, 0.473], [9.402, 8.12, 4.851], [4.947, 3.656, 3.372]]}}, "structure_relaxed_by_dft": {"cubic_cell_side_angstrom": 11.404, "positions_angstrom": {"La": [[7.331, 5.099, 5.754], [1.354, 8.409, 11.281]], "O": [[0.021, 6.537, 8.66], [11.029, 6.936, 11.225], [6.637, 8.401, 1.876], [8.865, 2.825, 8.297], [6.243, 0.735, 5.05], [5.021, 0.124, 9.529], [4.538, 3.461, 1.875], [4.712, 6.115, 5.995], [4.079, 8.05, 7.474], [6.428, 3.086, 3.799], [8.245, 1.325, 3.266], [6.856, 5.658, 9.743], [9.466, 0.684, 1.034], [10.769, 4.585, 5.008], [8.455, 8.859, 3.789], [10.661, 0.344, 3.436], [2.445, 1.019, 9.303], [8.811, 5.185, 7.282], [2.105, 7.482, 1.795], [7.2, 0.855, 11.006], [1.676, 1.382, 4.017], [10.43, 2.699, 2.41], [2.352, 7.022, 9.815], [8.959, 7.226, 9.707], [9.296, 0.518, 7.184], [8.192, 2.436, 5.668], [3.496, 7.437, 4.039], [6.989, 9.98, 6.464], [6.234, 7.366, 4.288], [5.09, 5.243, 3.641], [5.864, 3.592, 6.476], [10.841, 5.247, 2.464], [1.506, 4.456, 9.522], [1.456, 9.112, 3.77], [11.109, 3.816, 7.472], [10.771, 8.795, 5.334], [1.06, 10.73, 10.884], [2.65, 2.976, 11.386], [6.829, 1.371, 7.633], [0.349, 3.953, 0.453], [8.469, 7.843, 6.166], [9.657, 6.662, 4.233], [1.491, 3.689, 2.889], [4.66, 5.641, 8.538], [0.422, 1.988, 10.215], [8.175, 9.931, 0.341], [4.427, 10.148, 5.81], [6.595, 8.066, 10.751], [6.999, 7.967, 8.224], [1.674, 3.546, 5.575], [5.741, 3.263, 9.023], [9.196, 9.575, 8.017], [4.804, 4.432, 10.986], [3.224, 10.461, 8.015], [4.265, 1.583, 7.512], [5.589, 10.372, 0.379], [6.1, 9.941, 3.896], [3.777, 2.984, 4.244], [9.339, 0.008, 9.873], [0.986, 6.588, 4.137], [0.069, 11.268, 8.522], [2.343, 5.951, 7.43], [4.834, 1.647, 0.193], [1.976, 8.939, 6.286], [10.996, 2.022, 5.493], [9.917, 4.797, 9.712], [0.623, 10.996, 5.538]], "Si": [[5.512, 4.761, 9.579], [8.322, 1.784, 7.209], [7.364, 7.195, 9.624], [2.008, 7.624, 3.348], [10.999, 5.789, 3.96], [7.913, 8.905, 7.274], [5.925, 10.571, 5.375], [9.697, 4.214, 8.221], [2.175, 2.916, 4.155], [8.57, 0.033, 11.27], [4.775, 6.6, 4.445], [0.266, 0.84, 4.61], [0.856, 9.442, 5.237], [6.882, 8.63, 3.435], [10.341, 6.385, 9.913], [5.642, 0.411, 10.985], [9.878, 11.02, 8.405], [0.104, 3.85, 2.012], [7.262, 1.831, 4.437], [1.238, 3.333, 10.659], [5.624, 2.482, 7.603], [9.693, 1.268, 2.511], [3.885, 6.445, 7.396], [3.427, 9.387, 6.863], [3.75, 0.466, 8.582], [0.972, 0.482, 9.798], [4.197, 3.127, 0.345], [0.099, 3.501, 5.956], [1.56, 5.983, 8.897], [6.73, 9.202, 0.471], [9.405, 8.113, 4.873], [4.949, 3.654, 3.381]]}}, "run_times": ["melt and quench on the learned potential PET-MAD-S 1.6, 6 runs (98 to 101 atoms): 2,945 to 5,083 s each on 4 vCPUs (AMD EPYC, Intel Xeon).", "r²SCAN+rVV10 relaxation in VASP, 6 runs (98 to 101 atoms): 247 to 1,398 s each on 16 vCPUs (AMD EPYC, Intel Xeon).", "r²SCAN response to a field in VASP, 4 runs (98 to 101 atoms): 908 to 2,475 s each on 16 vCPUs (AMD EPYC, Intel Xeon).", "r²SCAN+rVV10 force constants in VASP, 4 runs (98 to 101 atoms): 487 to 1,008 s each on 16 vCPUs (AMD EPYC, Intel Xeon).", "r²SCAN+rVV10 elastic constants in VASP, 6 runs (98 to 101 atoms): 761 to 1,319 s each on 16 vCPUs (AMD EPYC, Intel Xeon).", "HSE06 levels in VASP, 4 runs (98 to 101 atoms): 157 to 538 s each on 16 vCPUs (AMD EPYC, Intel Xeon).", "r²SCAN optical spectrum in VASP, 4 runs (98 to 101 atoms): 435 to 1,452 s each on 16 vCPUs (AMD EPYC, Intel Xeon)."]}